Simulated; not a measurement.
{"formula": "CoRh4Zn2Ge", "space_group": "P4/mmm", "property": "electric field gradients and quadrupole couplings", "method": {"name": "r²SCAN", "program": "dft", "known_error": "In our tests on 74 crystals, none a known magnet or with a U, 83 quadrupole couplings lay typically 10% from the measured ones, but small ones can be far off, and in four salts with nearly degenerate d orbitals Fe's Mössbauer splittings were mostly 1.6 to 3 times too large."}, "notes": ["The gradients are for atoms at rest. Vzz is the tensor's principal value of largest size. A coupling is the size of eQVzz/h, for the isotope's tabulated quadrupole moment Q (Stone, IAEA, INDC(NDS)-0833, 2021). A site's number counts its element's sites in the structure's order.", "The gradients are those of the magnetic state, whose order, uneven filling of the orbitals or slight distortion can give a site a gradient or an asymmetry that the structure's symmetry forbids. Where it makes a site's atoms differ, the largest is given. An NQR line leaves out the hyperfine field of that order, which would split it.", "The remaining notes are on the crystal's structure and ground state.", "r²SCAN puts the magnetic metals Cr, Fe and Co too low in energy beside many of their compounds, so one that has been made can seem unstable, most of all where that element is among its competing phases.", "r²SCAN can give a metal moments that are too large, or that the real one lacks, and can choose the wrong order."], "caution": "Some of these results are doubtful; see the notes after them.", "structure": {"cell": {"a": 4.224, "c": 5.935}, "sites": [["Co", "1a", 0, 0, 0], ["Rh", "4i", 0, 0.5, 0.2541], ["Zn", "1b", 0, 0, 0.5], ["Zn", "1c", 0.5, 0.5, 0], ["Ge", "1d", 0.5, 0.5, 0.5]], "relaxed_in": "r²SCAN", "starting_structure": "a calculated one from the Open Quantum Materials Database"}, "values": {"sites": {"Co": {"Vzz_1e21_V_per_m2": -13.4, "asymmetry": 0.0, "Vzz_axis": "along c", "isotope": "59Co", "quadrupole_coupling_size_MHz": 136, "highest_NQR_line_MHz": 29.1}, "Rh": {"Vzz_1e21_V_per_m2": 1.68, "asymmetry": 0.01}, "Zn1": {"Vzz_1e21_V_per_m2": -2.09, "asymmetry": 0.0, "isotope": "67Zn", "quadrupole_coupling_size_MHz": 6.17, "highest_NQR_line_MHz": 1.85}, "Zn2": {"Vzz_1e21_V_per_m2": 2.36, "asymmetry": 0.0, "isotope": "67Zn", "quadrupole_coupling_size_MHz": 6.97, "highest_NQR_line_MHz": 2.09}, "Ge": {"Vzz_1e21_V_per_m2": 0.35, "asymmetry": 0.0, "isotope": "73Ge", "quadrupole_coupling_size_MHz": 1.65, "highest_NQR_line_MHz": 0.275}}}, "ground_state": {"method": "r²SCAN", "program": "dft", "energy_above_hull_meV_per_atom": 48, "magnetic_order": "ferromagnetic"}, "notes_on_the_results": {"notes": ["By Löwdin's projections, Co's d orbitals hold 7.50 electrons, and dxy + dx²−y² − (dxz + dyz)/2 − dz² is −0.46, with z along the axis of Vzz. These counts move charge from anions to cations, so they compare only between sites with like neighbours, and to about 0.03 electron. A positive imbalance makes Vzz more positive, but uneven p orbitals, which aren't counted, often outweigh it.", "At Rh, Zn1, Zn2 and Ge, a coarser mesh of k-points may change the gradient by up to a quarter, or by 0.04 × 10²¹ V/m² where it is small."]}, "run_times": {"this_property": ["r²SCAN single point with electric field gradients, 2 runs (8 atoms, spin-polarised): 46 s (1,694 k-points) and 65 s (3,600 k-points) on 16 vCPUs (AMD EPYC).", "r²SCAN single point (8 atoms, 810 k-points, spin-polarised): 61 s on 4 vCPUs (AMD EPYC).", "Together these used 34 vCPU-minutes."]}}